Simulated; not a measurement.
{"formula": "Ba2SrSb2", "space_group": "P2_1/c", "property": "relaxed structure and formation energy", "method": {"name": "r²SCAN+rVV10", "program": "dft"}, "notes": ["The values with spin–orbit coupling rest on a further run, with no atom moved. All the others leave it out.", "The hull is built from a list of measured and predicted phases of these elements, in the same method. Most of those were relaxed by a learned potential and then loosely by DFT, which in a few left the potential's cell as it was.", "A label such as Ba1 counts that element's sites, in the structure's order.", "The formation energy is relative to bcc Ba, fcc Sr (ferromagnetic in r²SCAN+rVV10, unlike the real metal; the moments lower that metal by about 8 meV per Sr atom) and rhombohedral Sb.", "The gap in r²SCAN+rVV10 is typically 20 to 30% too narrow, by our tests."], "values": {"formation_energy_eV_per_atom": -1.235, "energy_above_hull_meV_per_atom": 50, "cohesive_energy_eV_per_atom": 3.63, "band_gap_eV": 1.48, "gap_is_direct": false, "least_direct_gap_eV": 1.57, "density_g_per_cm3": 4.61, "volume_Å3_per_atom": 43.6, "magnetic_order": "none", "formation_energy_with_spin_orbit_eV_per_atom": -1.237, "band_gap_with_spin_orbit_eV": 1.46, "least_direct_gap_with_spin_orbit_eV": 1.52, "dimensions_of_bonding": 3, "is_polar": false, "nearest_neighbours_Å": {"Sr–Sb": 3.15, "Ba–Sb": 3.47}, "neighbours": {"Ba1": "5 Sb at 3.51 to 3.81 Å, 2 Sr at 4.02 and 4.38 Å and 4 Ba (1 at 4.36, 2 at 4.42 and 1 at 4.46 Å)", "Ba2": "4 Sb at 3.47 to 3.85 Å, 3 Sr (1 at 3.97, 1 at 4.06 and 1 at 4.21 Å) and 1 Ba at 4.36 Å [2 more Sb at 4.48 to 4.50 Å]", "Sr": "4 Sb at 3.15 to 3.28 Å and 4 Ba at 3.97 to 4.21 Å", "Sb1": "1 Sr at 3.25 Å and 6 Ba at 3.49 to 3.68 Å", "Sb2": "3 Sr (1 at 3.15, 1 at 3.22 and 1 at 3.28 Å) and 3 Ba (1 at 3.47, 1 at 3.81 and 1 at 3.85 Å) [2 more Ba at 4.48 to 4.50 Å]"}, "lowest_mixture_of_other_formulas": [{"formula": "Ba3Sb2", "space_group": "Pnma", "share_of_atoms": 0.667, "formation_energy_eV_per_atom": -1.299, "structure_is_from": "our own calculations"}, {"formula": "Sr3Sb2", "space_group": "Pnma", "share_of_atoms": 0.333, "formation_energy_eV_per_atom": -1.257, "structure_is_by_analogy": true}], "energy_above_that_mixture_meV_per_atom": 50}, "structure": {"cell": {"a": 11.081, "b": 8.969, "c": 8.807, "beta": 94.94}, "sites": [["Ba", "4e", 0.0759, 0.2302, 0.0233], ["Ba", "4e", 0.313, 0.6992, 0.976], ["Sr", "4e", 0.3785, 0.1093, 0.8341], ["Sb", "4e", 0.1241, 0.5616, 0.2409], ["Sb", "4e", 0.3712, 0.0634, 0.2027]], "relaxed_in": "r²SCAN+rVV10", "before_relaxation": {"source": "a calculated one from the Alexandria database", "space_group": "P2_1/c", "cell": {"a": 11.247, "b": 9.01, "c": 8.915, "beta": 94.93}, "sites": [["Ba", "4e", 0.0762, 0.2287, 0.0247], ["Ba", "4e", 0.3091, 0.6991, 0.9724], ["Sr", "4e", 0.3802, 0.1107, 0.8319], ["Sb", "4e", 0.1244, 0.5602, 0.2398], ["Sb", "4e", 0.3687, 0.0611, 0.1977]]}}, "notes_on_the_results": {"notes": ["DFT reaches this structure both by itself and after a learned potential has taken the relaxation's first steps. No distortion of lower symmetry was looked for, except any that an order of spins or orbitals brings, so the crystal may be unstable against one.", "Another structure of this formula, one built by analogy with a form of SrMg₂Sb₂, in space group P-3m1, lies 4 meV per atom above the crystal, which counts as a tie, and its volume is about 3% smaller.", "No moments survive from a start with parallel spins.", "The band gap is indirect, from the zone-boundary point k = (0.5, 0, 0) to the zone-boundary point k = (0, 0.5, 0). The least direct gap lies at the zone-boundary point k = (0, 0.5, 0). Here k is in the reciprocal axes of the conventional cell."], "on_the_method": {"known_error": "On compounds with a large volume per atom in our tests, it missed measured formation enthalpies by 0.06 eV per atom and volumes by 1.7% on average. Its competing phases and elements may have used any of our builds. Put on one zero, their energies agreed within 0.13 meV per atom in nine of ten, but about one magnetic run in fifty ended in another state."}}, "run_times": {"relaxation_and_ground_state": ["The learned potential PET-MAD, first guess at the structure, which DFT may not use (20 atoms): 10 s on 4 vCPUs (Intel Xeon).", "r²SCAN+rVV10 single point, 2 runs (20 atoms, 12 k-points, spin-polarised): 10 to 14 s each on 16 vCPUs (AMD EPYC).", "r²SCAN+rVV10 single point (20 atoms, 8 k-points): 13 s on 4 vCPUs (AMD EPYC).", "r²SCAN+rVV10 relaxation, 3 runs (20 atoms): from 11 s (8 k-points, 4 steps) to 23 s (54 k-points, 2 steps) on 16 vCPUs (AMD EPYC), summing to 50 s.", "r²SCAN+rVV10 single point with band energies, 2 runs (20 atoms, 12 k-points): 18 s (bands at 20 k-points) and 32 s (bands at 60 k-points) on 16 vCPUs (AMD EPYC).", "r²SCAN+rVV10+SOC single point with band energies (20 atoms, 8 k-points, bands at 12 k-points): 28 s on 16 vCPUs (AMD EPYC).", "Together these used 42 vCPU-minutes."]}}